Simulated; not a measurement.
{"formula": "LiSi2N3", "space_group": "Cmc2_1", "property": "point defect", "of": {"defect": "Fe on Li's site"}, "method": {"name": "r²SCAN supercell at one k-point, searched from several starting structures in PBEsol, corrected for its size, and set against HSE06's band edges", "program": "VASP 6.6.1, with our DFT code for the band edges and the permittivity, and pydefect 0.10.1 for the correction", "known_error": "Twenty-nine levels of Ti to Cu, nearly all in tetrahedral semiconductors, were 0.2 eV from measured ones on average, but both in gaps of over 3.5 eV were 0.8 too high; formation energies were 0.5 eV off for Schottky and Frenkel pairs, nearly all in halides, and a like calculation of neutral oxygen vacancies was 0.8 eV off."}, "notes": ["Charges from +3 to −3 were calculated, in a supercell of 96 atoms whose images lie 10.6 Å apart. There, at one mean-value k-point, away from Γ, VASP relaxed 38 defect structures with PBEsol, and then, with r²SCAN, the best at each charge that the defect held. A relaxation stops, often at its first step in the second functional, once it is predicted to gain under 4 meV more in the first or 8 meV in the second, and that gain is counted. One that runs out of steps may have up to 50 meV left. The size correction (after Kumagai and Oba) uses a static permittivity of 7.7 to 9.5 by axis.", "Where Fe has a partly filled d or f shell, its levels are less sure, since r²SCAN misplaces such a shell.", "The remaining notes are on the crystal's structure and ground state.", "The gap in r²SCAN is typically 20 to 30% too narrow, by our tests."], "caution": "Some of these results are doubtful; see the notes after them.", "structure": {"cell": {"a": 9.206, "b": 5.286, "c": 4.778}, "sites": [["Li", "4a", 0, 0.159, 0], ["Si", "8b", 0.1658, 0.3366, 0.4875], ["N", "4a", 0, 0.2255, 0.5666], ["N", "8b", 0.1981, 0.3606, 0.126]], "relaxed_in": "r²SCAN", "starting_structure": "a calculated one from the Materials Project"}, "values": {"host_band_gap_eV": 6.51, "stable_charges": [2, 1, 0, -1, -2, -3], "transition_levels": [{"charges": "+2/+1", "above_valence_band_eV": 1.1, "below_conduction_band_eV": 5.4}, {"charges": "+1/0", "above_valence_band_eV": 3.79, "below_conduction_band_eV": 2.72}, {"charges": "0/-1", "above_valence_band_eV": 4.84, "below_conduction_band_eV": 1.66}, {"charges": "-1/-2", "above_valence_band_eV": 5.72, "below_conduction_band_eV": 0.78}, {"charges": "-2/-3", "above_valence_band_eV": 5.81, "below_conduction_band_eV": 0.69}], "formation_energy_with_fermi_level_at_valence_band_top_eV": {"+3": -2.31, "+2": -2.6, "+1": -1.49, "0": 2.29, "-1": 7.14, "-2": 12.86, "-3": 18.68}, "formation_energy_with_fermi_level_in_mid_gap_eV": 1.76, "growth_for_these_energies": {"favours_the_defect": "most", "chemical_potentials_from_elements_at_0_K_eV": {"Fe": 0.0, "Li": -1.6}, "in_equilibrium_with": ["elemental Fe", "N₂ gas at 1000 K and 1 bar", "solid Si₃N₄ from the Materials Project"]}, "unpaired_electrons": {"+2": 5, "+1": 4, "0": 3, "-1": 2, "-2": 1, "-3": 0}, "capture_of_a_carrier": {"charge_before": 0, "captures": "hole", "zero_phonon_line_eV": 3.78, "relaxation_energy_eV": 0.66, "mean_phonon_energy_meV": 85, "huang_rhys_factor": 7.8, "classical_barrier_to_nonradiative_capture_eV": 3.71, "emission_peak_if_radiative_eV": 3.13, "emission_width_at_300_K_eV": 0.58}}, "ground_state": {"method": "r²SCAN", "program": "our DFT code", "energy_above_hull_meV_per_atom": 0, "magnetic_order": "none"}, "notes_on_the_results": {"notes": ["Aligned by the mean electrostatic potential, HSE06's valence-band top lies 0.67 eV below r²SCAN's, and its conduction-band bottom 0.09 eV above r²SCAN's, whose gap is 5.75 eV with the supercell's settings. Unless it is said below, a deep level stays put while those edges move, so its depth changes by that edge's shift.", "At a charge of +1, with four unpaired electrons and 93% of the atoms' spin on one Fe, it has 4 N at 1.99 to 2.17 Å, where Li had 4 N at 2.06 to 2.20 Å. At a charge of 0, with three unpaired electrons and 97% of the atoms' spin on one Fe, it has 4 N at 2.10 to 2.24 Å, where Li had 4 N at 2.06 to 2.20 Å. At a charge of +2, with five unpaired electrons and 85% of the atoms' spin on one Fe, it has 5 N at 1.98 to 2.40 Å, where Li had 4 N at 2.06 to 2.20 Å. At a charge of −1, with two unpaired electrons and 91% of the atoms' spin on one Fe, it has 3 N at 2.00 to 2.21 Å, where Li had 4 N at 2.06 to 2.20 Å (of which 1 N is now 2.45 Å away), and lies 0.5 Å off the site. At a charge of −2, with one unpaired electron and 85% of the atoms' spin on one Fe, it has 3 N at 2.09 to 2.16 Å and 2 Si at 2.37 Å, where Li had 4 N at 2.06 to 2.20 Å (of which 1 N is now 2.68 Å away), and lies 0.7 Å off the site.", "At a charge of 0 the defect can capture a hole from the valence-band top, which frees 3.78 eV. The atoms then move, by 1.5 amu^½ Å in mass-weighted distance, and give 0.66 eV to phonons, so the emission peaks at 3.13 eV. Of that relaxation, 0.26 eV is the correction for the cell's size, mostly for the ions' polarisation beyond it. The motion and its forces are only those within the cell. By the forces that set off that motion, the phonons' mean energy is 85 meV, and so the Huang–Rhys factor is 7.8. That makes the band 0.56 eV wide at half its height in the cold, and 0.58 eV at 300 K. The two states' parabolas cross 3.7 eV up, which is the classical barrier to capture without light. Any error in HSE06's gap passes into these energies. Stiff modes rule the phonons' mean energy, so the Huang–Rhys factor is a lower bound. This isn't the light of a transition within Fe's own d or f shells, which wasn't calculated. The hole is taken from its band's edge, though by this method it first traps itself in this crystal, by 0.36 eV, which would lower the zero-phonon line by as much. In our tests in GaN, this method's emission peaks were 0.15 to 0.9 eV too low.", "N₂ is taken as no richer than at 1000 K and 1 bar, and all else is at 0 K. With the Fermi level less than 1.49 eV above the valence-band top, or less than 0.28 eV below the conduction-band bottom, its energy is below zero, so it would form until it had pushed the Fermi level back.", "The size correction reaches 2.3 eV, so the energy at a charge of +3 and −3 is less sure. By this method, the last electron at a charge of −3 is bound hardly more deeply, if at all, than one that traps itself in the perfect crystal, which gains 0.60 eV with its self-interaction avoided. So it may belong or pass to the host, and that charge may not be stable. The charge −2 is stable by only 0.04 eV, which is within this method's error, so it may not be stable at all. Its structure at a charge of −3 isn't described here, and may differ by bonds that are broken or made. Only the nearest neighbours are listed, so longer bonds may be left out. HSE06 often makes so wide a gap too narrow, by a few tenths of an eV or, in the widest, by over 2 eV, so levels may lie further from one edge or both than is given, and one just inside the true gap may be missed. The edges' error also passes into the formation energies of charged states, and of those with a shallow or localised carrier."]}, "run_times": {"this_property": ["Our DFT code, r²SCAN single point (12 atoms, 96 k-points): 4 s on 4 vCPUs (Intel Xeon 6975P-C).", "Our DFT code, HSE06 single point with band energies (12 atoms, 48 k-points, bands at 6 k-points): 32 s on 16 vCPUs (AMD EPYC).", "Our DFT code, r²SCAN single point with band energies (12 atoms, 216 k-points, bands at 4 k-points): 13 s on 4 vCPUs (Intel Xeon).", "Our DFT code, r²SCAN DFPT Γ-point phonons, permittivity and Born charges with their ground state (12 atoms, 96 k-points, further k-points of its own for the field's response): 46 s on 4 vCPUs (Intel Xeon 6975P-C).", "pydefect, finite-size charge corrections, 43 runs: 2 to 4 s each on 4 vCPUs, summing to 1.7 min.", "Its runs, timed or not, include those on the perfect crystal, and any on an element, but not those behind its hull of competing phases."]}}